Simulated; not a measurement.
{"formula": "La6ON5", "space_group": "C2/m", "property": "orbital make-up of the electronic states", "method": {"name": "r²SCAN, with Löwdin's projections of the states", "program": "our DFT code", "known_error": "In our tests on 61 crystals, our DFT code and VASP agreed within 0.05 eV on a centre and 1 point on a share nine times in ten, but another choice of orbitals often changes a share by 10 to 60% of itself, and typically moves a centre by 0.1 eV, or by 0.3 for an early metal's d and 0.7 for a metal's p."}, "notes": ["Our DFT code projects the states on free atoms' orbitals, made orthogonal by Löwdin's method, and our own script averages over energy, so counts and shares are approximate.", "A shell's centre is the mean energy of the middle 80% of its filled states, over all its element's atoms, and its marks are the means around their 10% and 90% points. Its count includes its share of the bonds, so a formally empty shell has one too.", "What a shell has below the lowest energy that is counted, as in the 2s bands of N, O and F, is left out, so its count can be short.", "Energies are from the Fermi level, and states are counted down to −12 eV. A shell may have gaps between its marks, so its centre is a mean and needn't be a level. Weight in a distant band can pull a mark far out, and the centre too.", "Densities of states are of both spins, and are converged to about 5%, except beside narrow peaks and in dips. Those at the Fermi level are averaged over about 0.1 eV, so beside a steep edge they take in its tail.", "The rest of the states lies in shells that aren't named, such as most elements' outer s, or in no orbital, as between the atoms. Most metals' empty p shells aren't projected on, so their neighbours' counts and shares take in part of that weight.", "The d shell of La is wide enough to take in part of the neighbours' states, so its weight in the filled states and at the Fermi level can be too high.", "The f shell of La is empty in the free atom, so its count is mixed in from other states, and its weight in the filled states and at the Fermi level depends much on the projection."], "values": {"filled_shells": {"La 5d": {"electrons_per_atom": 1.4, "centre_eV": -2.57, "lower_mark_eV": -4.1, "upper_mark_eV": -1.0}, "La 4f": {"electrons_per_atom": 0.2, "centre_eV": -2.26, "lower_mark_eV": -3.7, "upper_mark_eV": -1.3}, "O 2p": {"electrons_per_atom": 4.8, "centre_eV": -4.42, "lower_mark_eV": -4.6, "upper_mark_eV": -3.3}, "N 2p": {"electrons_per_atom": 4.0, "centre_eV": -2.37, "lower_mark_eV": -3.3, "upper_mark_eV": -1.6}}, "states_at_the_fermi_level_per_eV_per_atom": 0.17, "mean_states_per_eV_per_atom_in_ranges_from_the_fermi_level": {"−1.5 to 0 eV": 0.13, "−0.3 to 0 eV": 0.14, "0 to 0.3 eV": 0.2, "0 to 1.5 eV": 0.34}, "shares_at_the_fermi_level_percent": {"La 5d": 80, "N 2p": 9, "La 4f": 9, "O 2p": 1, "the rest": 1}, "states_at_the_fermi_level_per_eV_per_atom_of_its_element": {"La 5d": 0.27, "La 4f": 0.029, "O 2p": 0.019, "N 2p": 0.037}}, "structure": {"cell": {"a": 6.46, "b": 11.192, "c": 6.461, "beta": 109.5}, "sites": [["La", "4i", 0.2534, 0, 0.7476], ["La", "8j", 0.2479, 0.3316, 0.7485], ["O", "2a", 0, 0, 0], ["N", "2d", 0, 0.5, 0.5], ["N", "4g", 0, 0.3343, 0], ["N", "4h", 0, 0.1696, 0.5]], "relaxed_in": "r²SCAN", "starting_structure": "a calculated one from the Alexandria database"}, "ground_state": {"method": "r²SCAN", "program": "our DFT code", "energy_above_hull_meV_per_atom": 0, "magnetic_order": "none"}, "notes_on_the_results": {"notes": ["Within 1.5 eV of the Fermi level the density of states, per eV and atom and averaged over about 0.1 eV, is highest (0.79) at the lower end of that range. Unaveraged, it is under 0.002, as in a gap or a very light band, from about −1.10 to −0.90 eV."]}, "run_times": {"this_property": ["Our DFT code, r²SCAN single point with density of states (12 atoms, 294 k-points, 1,584-point k-mesh for the density of states): 54 s on 16 vCPUs (AMD EPYC)."]}}